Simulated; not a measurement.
{"formula": "NiSeO2", "space_group": "P1", "property": "magnetic ordering temperature, exchange couplings and magnons", "method": {"name": "r²SCAN+U (U = 2.4 eV on Ni) fit to collinear orders' energies, with a classical Monte Carlo", "program": "The DFT code and UppASD 6.0.2", "known_error": "On oxides and fluorides with a U it was mostly too low, and came within a quarter of the measured ordering temperature for 7 of 9 in our first test but only 1 of 11 in a second, where it gave 0.1 to 2 times the measured one, and it was far too high for a ferromagnetic iodide."}, "notes": ["These values belong to the calculated collinear order, which may well not be the real one, and another order would have others.", "The couplings are from the energies of collinear orders, with the relaxed crystal held. 29 runs were made, in cells of up to 32 atoms. The k-meshes have 24 to 84 points.", "The model leaves out anisotropy, which can hold a collinear order against a small gain.", "The Curie–Weiss temperature is much rougher than an ordering temperature, and can have the wrong sign where couplings compete.", "A coupling's neighbours are the number of such pairs that an atom of its first site has, on average.", "With the same couplings, quantum spins S would have mean-field and Curie–Weiss temperatures (S + 1)/S times as large as these classical ones.", "With a U the couplings and magnons may still be too strong. Classical spins order too low, which can hide that in the temperature.", "An element's sites are numbered as they come in the structure.", "The remaining notes are on the crystal's structure and ground state.", "In our tests on oxides of divalent Mn or Ni, the gap in r²SCAN with a U was mostly too narrow, by up to 1.8 eV.", "r²SCAN+U can choose the wrong magnetic order, or give one to a crystal that really has none."], "values": {"neel_temperature_K": null, "mean_field_temperature_K": null, "curie_weiss_temperature_K": -148, "model_keeps_the_order": false, "magnon_bandwidth_meV": null, "mean_spins_with_what_they_induce_μB": {"Ni1": 2.0, "Ni2": 2.0}, "chief_couplings": [{"pair": "Ni1–Ni2", "distance_Å": 2.85, "neighbours": 1, "spins": "parallel", "J_meV": -0.16}, {"pair": "Ni1–Ni2", "distance_Å": 3.06, "neighbours": 1, "spins": "parallel", "J_meV": -3.0}, {"pair": "Ni1–Ni2", "distance_Å": 3.89, "neighbours": 1, "spins": "opposed", "J_meV": -15.2}, {"pair": "Ni1–Ni2", "distance_Å": 4.02, "neighbours": 1, "spins": "opposed", "J_meV": -15.7}, {"pair": "Ni1–Ni2", "distance_Å": 5.03, "neighbours": 1, "spins": "opposed", "J_meV": 2.0}, {"pair": "Ni1–Ni2", "distance_Å": 5.18, "neighbours": 1, "spins": "opposed", "J_meV": -1.7}, {"pair": "Ni1–Ni2", "distance_Å": 5.81, "neighbours": 1, "spins": "opposed", "J_meV": 0.28}, {"pair": "Ni1–Ni2", "distance_Å": 5.87, "neighbours": 1, "spins": "opposed", "J_meV": -0.17}, {"pair": "Ni1–Ni1", "distance_Å": 3.48, "neighbours": 2, "spins": "opposed", "J_meV": 3.5}, {"pair": "Ni1–Ni1", "distance_Å": 5.27, "neighbours": 2, "spins": "parallel", "J_meV": 0.24}, {"pair": "Ni1–Ni1", "distance_Å": 6.3, "neighbours": 2, "spins": "opposed", "J_meV": 0.23}, {"pair": "Ni2–Ni2", "distance_Å": 3.48, "neighbours": 2, "spins": "opposed", "J_meV": -6.8}, {"pair": "Ni2–Ni2", "distance_Å": 5.27, "neighbours": 2, "spins": "parallel", "J_meV": -0.28}, {"pair": "Ni2–Ni2", "distance_Å": 6.3, "neighbours": 2, "spins": "opposed", "J_meV": -1.1}, {"pair": "Ni2–Ni2", "distance_Å": 6.3, "neighbours": 2, "spins": "opposed", "J_meV": -0.44}]}, "structure": {"cell": {"a": 3.483, "b": 5.271, "c": 6.291, "alpha": 88.37, "beta": 87.6, "gamma": 89.68}, "sites": [["Ni", "1a", 0, 0, 0], ["Ni", "1a", 0.2016, 0.5157, 0.1744], ["Se", "1a", -0.0317, 0.4747, 0.6913], ["Se", "1a", 0.5006, 1.0084, 0.2806], ["O", "1a", 0.1734, 0.6625, 0.8864], ["O", "1a", 0.1855, 0.195, 0.7503], ["O", "1a", 0.241, 0.5742, 0.4741], ["O", "1a", 0.7019, 0.309, 0.1421]], "relaxed_in": "r²SCAN+U (U = 2.4 eV on Ni)", "starting_structure": "a calculated one from the Alexandria database"}, "ground_state": {"method": "r²SCAN+U", "program": "dft", "energy_above_hull_meV_per_atom": 320, "magnetic_order": "antiferromagnetic"}, "notes_on_the_results": {"notes": ["They are fitted to E = −Σ J e·e over pairs of unit vectors, so a positive J favours parallel spins. There are 16 couplings, out to 6.3 Å, which take in those of longer bonds. Of the couplings, 1 is too small to tell from none, and taken as none. The model lacks a coupling between spins two steps apart along a row of neighbours, at 7.0 Å. The fit misses the energies by 0.06 meV per spin, where those energies span 35 meV per spin.", "All of one atom's couplings add up to: Ni1 +20.4, Ni2 +43.5 meV. In such a sum each counts as positive where it favours this order. In the model, parallel spins lie 35 meV per spin above this order, with the structure held.", "Cooled in UppASD, the model ends in a spiral or canted state, 0.63 meV per spin below this order. That gain is 3.8% of the cooled state's energy. In that state the Ni1–Ni1 pairs at 3.48 Å that are opposed in this order have a mean cosine of +0.18, and the Ni2–Ni2 pairs at 3.48 Å that are opposed in this order have a mean cosine of −0.50.", "In a classical Monte Carlo (UppASD) the cooled state orders at 36 K, against 133 K in mean field. Since that state isn't the collinear order that was calculated, neither of its temperatures is given as a value."]}, "run_times": {"this_property": ["r²SCAN+U single point, 27 runs (spin-polarised): from 12 s (16 atoms, 48 k-points) to 85 s (32 atoms, 24 k-points) on 16 vCPUs, summing to 13 min.", "r²SCAN+U single point, 2 runs (8 atoms, 84 k-points, spin-polarised): 38 s each on 4 vCPUs (Intel Xeon).", "UppASD, classical Heisenberg Monte Carlo temperature scan with the model's ground state (4 spins and 30 couplings per cell, supercells of some thousands of spins): 19 s on 16 vCPUs (Intel Xeon).", "Together these used 3.7 vCPU-hours."]}}